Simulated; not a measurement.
{"material": "amorphous Ti₀.₈Nb₀.₂O₂.₁ on GaN", "family": "amorphous insulators on GaN and silicon carbide", "design": {"channel": "GaN", "host": "Ti", "guest": "Nb", "share": 0.2, "nitrogen": 0}, "what": "one periodic stack of amorphous Ti₀.₈Nb₀.₂O₂.₁ and GaN(0001), with two interfaces", "formula": "Ga120Nb6Ti24H18N120O72", "method": "Quenched from the melt with the learned potential PET-MAD, and partly relaxed in r²SCAN with the channel's inner planes held. The barriers use this stack's line-up, HSE06 edges for the channel, and dielectric-dependent PBE0 edges for the vibrating glass. The channel is two mirrored halves, whose backs are capped with hydrogen and face each other across a gap.", "check_against_measurements": {"summary": "Barriers for holes were compared with 18 photoemission values from three groups, mostly of simple oxides on GaN. A change of insulator within one group's values was 0.63 eV off, against 1.03 eV for predicting no change, but among the metal oxides alone it was hardly better than predicting no change. Barriers for electrons failed the same check (1.6 eV off, no better than no change), and oxynitrides, the interface's own dipole and the other properties are unchecked.", "properties": {"barrier for holes": {"bar": "missed, with an error in a change of 0.63 eV, where 0.5 was allowed and predicting no change gives 1.03", "least_change_taken_as_resolved": "0.65 eV"}}, "failed": {"barrier for electrons": "an error in a change of 1.63 eV, against a bar of 0.50 and 1.60 for predicting no change"}}, "known_limit": "Against 12 measured cases on GaN and SiC, ten of this method's conduction edges were within about 0.8 eV, as often high as low. MgO's was about 3 eV too low, and that of an oxide of Al and Ti 1.5 eV too high. So a change in the barrier for electrons between insulators was no better than predicting none.", "caveats": ["By our own rule, a cell is partly crystallised if its cations' strongest Bragg peak is over half a perfect crystal's. Glassy ones have 0.15 to 0.4 of it, and some lie between.", "The hybrid's gaps of these glasses can miss those of real films by about 2 eV either way. Silica's is 9.9 eV against a measured 8.9 (Afanas'ev and Stesmans, 2000), and MgO's barriers on GaN are 2.3 eV for holes and 0.1 for electrons, against a measured 1.2 and 2.8 (Supardan and colleagues, 2019)."], "against_photoemission": "This very pair wasn't compared. In the check's TiO₂ on GaN, the insulator's conduction edge over the channel's valence edge is 0.53 eV above one group's measured value, and the barrier for holes is 0.34 eV above one group's measured value. This design may miss by another amount.", "quench_ps": 13.8, "partly_crystallised": false, "strongest_bragg_peak_of_the_cations": 0.477, "barriers_ev": {"electrons": 0.526, "holes": 0.997}, "r2scan_gap_at_one_k_point_ev": 2.395, "largest_force_left_ev_angstrom": 0.107, "structure_from_learned_potential": {"lattice_angstrom": [[9.567, 5.524, 0.0], [-9.567, 5.524, 0.0], [0.0, 0.0, 43.243]], "sites_fractional": [["Ga", 0.008, 0.505, 0.6528], ["Ga", 0.1656, 0.8385, 0.6462], ["Ga", 0.0001, 0.0079, 0.6461], ["Ga", 0.1655, 0.3468, 0.6528], ["Ga", 0.3223, 0.6659, 0.6512], ["Ga", 0.3348, 0.1742, 0.6484], ["Ga", 0.5006, 0.5034, 0.6475], ["Ga", 0.6612, 0.83, 0.6466], ["Ga", 0.4969, 0.0024, 0.6482], ["Ga", 0.6683, 0.3393, 0.6481], ["Ga", 0.8337, 0.6703, 0.6445], ["Ga", 0.8239, 0.1606, 0.6488], ["N", 0.1626, 0.6714, 0.6334], ["N", 0.3327, 0.0064, 0.6336], ["N", 0.1683, 0.1763, 0.6348], ["N", 0.3347, 0.505, 0.6342], ["N", 0.4953, 0.8348, 0.6343], ["N", 0.5021, 0.3378, 0.6332], ["N", 0.6651, 0.6664, 0.6321], ["N", 0.8285, 0.9982, 0.6334], ["N", 0.6635, 0.1694, 0.6341], ["N", 0.8375, 0.502, 0.6342], ["N", 0.9996, 0.8404, 0.6321], ["N", 0.9909, 0.3283, 0.636], ["Ga", 0.166, 0.6663, 0.5889], ["Ga", 0.3335, 0.0011, 0.5885], ["Ga", 0.1678, 0.1692, 0.5893], ["Ga", 0.3329, 0.5005, 0.5894], ["Ga", 0.4982, 0.8328, 0.5892], ["Ga", 0.5006, 0.3341, 0.5885], ["Ga", 0.6657, 0.6661, 0.5877], ["Ga", 0.8325, 0.9998, 0.5883], ["Ga", 0.6664, 0.167, 0.5888], ["Ga", 0.8349, 0.4995, 0.5891], ["Ga", 0.0003, 0.8344, 0.5877], ["Ga", 0.9993, 0.333, 0.5902], ["N", 0.0, 0.5, 0.574], ["N", 0.1667, 0.8333, 0.574], ["N", 0.0, 0.0, 0.574], ["N", 0.1667, 0.3333, 0.574], ["N", 0.3333, 0.6667, 0.574], ["N", 0.3333, 0.1667, 0.574], ["N", 0.5, 0.5, 0.574], ["N", 0.6667, 0.8333, 0.574], ["N", 0.5, 0.0, 0.574], ["N", 0.6667, 0.3333, 0.574], ["N", 0.8333, 0.6667, 0.574], ["N", 0.8333, 0.1667, 0.574], ["Ga", 0.0, 0.5, 0.5287], ["Ga", 0.1667, 0.8333, 0.5287], ["Ga", 0.0, 0.0, 0.5287], ["Ga", 0.1667, 0.3333, 0.5287], ["Ga", 0.3333, 0.6667, 0.5287], ["Ga", 0.3333, 0.1667, 0.5287], ["Ga", 0.5, 0.5, 0.5287], ["Ga", 0.6667, 0.8333, 0.5287], ["Ga", 0.5, 0.0, 0.5287], ["Ga", 0.6667, 0.3333, 0.5287], ["Ga", 0.8333, 0.6667, 0.5287], ["Ga", 0.8333, 0.1667, 0.5287], ["N", 0.1667, 0.6667, 0.5139], ["N", 0.3333, 1.0, 0.5139], ["N", 0.1667, 0.1667, 0.5139], ["N", 0.3333, 0.5, 0.5139], ["N", 0.5, 0.8333, 0.5139], ["N", 0.5, 0.3333, 0.5139], ["N", 0.6667, 0.6667, 0.5139], ["N", 0.8333, 1.0, 0.5139], ["N", 0.6667, 0.1667, 0.5139], ["N", 0.8333, 0.5, 0.5139], ["N", 0.0, 0.8333, 0.5139], ["N", 1.0, 0.3333, 0.5139], ["Ga", 0.1667, 0.6667, 0.4687], ["Ga", 0.3333, 1.0, 0.4687], ["Ga", 0.1667, 0.1667, 0.4687], ["Ga", 0.3333, 0.5, 0.4687], ["Ga", 0.5, 0.8333, 0.4687], ["Ga", 0.5, 0.3333, 0.4687], ["Ga", 0.6667, 0.6667, 0.4687], ["Ga", 0.8333, 1.0, 0.4687], ["Ga", 0.6667, 0.1667, 0.4687], ["Ga", 0.8333, 0.5, 0.4687], ["Ga", 0.0, 0.8333, 0.4687], ["Ga", 1.0, 0.3333, 0.4687], ["N", 0.0, 0.5, 0.4539], ["N", 0.1667, 0.8333, 0.4539], ["N", 0.0, 0.0, 0.4539], ["N", 0.1667, 0.3333, 0.4539], ["N", 0.3333, 0.6667, 0.4539], ["N", 0.3333, 0.1667, 0.4539], ["N", 0.5, 0.5, 0.4539], ["N", 0.6667, 0.8333, 0.4539], ["N", 0.5, 0.0, 0.4539], ["N", 0.6667, 0.3333, 0.4539], ["N", 0.8333, 0.6667, 0.4539], ["N", 0.8333, 0.1667, 0.4539], ["Ga", 0.0, 0.5, 0.4086], ["Ga", 0.1667, 0.8333, 0.4086], ["Ga", 0.0, 0.0, 0.4086], ["Ga", 0.1667, 0.3333, 0.4086], ["Ga", 0.3333, 0.6667, 0.4086], ["Ga", 0.3333, 0.1667, 0.4086], ["Ga", 0.5, 0.5, 0.4086], ["Ga", 0.6667, 0.8333, 0.4086], ["Ga", 0.5, 0.0, 0.4086], ["Ga", 0.6667, 0.3333, 0.4086], ["Ga", 0.8333, 0.6667, 0.4086], ["Ga", 0.8333, 0.1667, 0.4086], ["N", 0.1667, 0.6667, 0.3938], ["N", 0.3333, 1.0, 0.3938], ["N", 0.1667, 0.1667, 0.3938], ["N", 0.3333, 0.5, 0.3938], ["N", 0.5, 0.8333, 0.3938], ["N", 0.5, 0.3333, 0.3938], ["N", 0.6667, 0.6667, 0.3938], ["N", 0.8333, 1.0, 0.3938], ["N", 0.6667, 0.1667, 0.3938], ["N", 0.8333, 0.5, 0.3938], ["N", 0.0, 0.8333, 0.3938], ["N", 1.0, 0.3333, 0.3938], ["H", 0.3333, 1.0, 0.3702], ["H", 0.1667, 0.1667, 0.3702], ["H", 0.3333, 0.5, 0.3702], ["H", 0.5, 0.8333, 0.3702], ["H", 0.6667, 0.6667, 0.3702], ["H", 0.6667, 0.1667, 0.3702], ["H", 0.8333, 0.5, 0.3702], ["H", 0.0, 0.8333, 0.3702], ["H", 1.0, 0.3333, 0.3702], ["Ga", 0.9993, 0.5034, 0.9992], ["Ga", 0.1679, 0.8382, 0.0013], ["Ga", 0.9984, 0.0054, 0.0006], ["Ga", 0.1723, 0.3368, 0.9986], ["Ga", 0.3304, 0.6675, 0.9994], ["Ga", 0.3334, 0.1666, 0.9997], ["Ga", 0.5035, 0.5132, 0.9995], ["Ga", 0.6691, 0.8366, 0.9998], ["Ga", 0.5023, 0.0058, 0.0016], ["Ga", 0.6719, 0.3367, 0.0015], ["Ga", 0.8314, 0.6663, 0.0017], ["Ga", 0.831, 0.1691, 0.9989], ["N", 0.1658, 0.6694, 0.015], ["N", 0.3343, 0.0022, 0.016], ["N", 0.1687, 0.1701, 0.0145], ["N", 0.3334, 0.5039, 0.0154], ["N", 0.4991, 0.8343, 0.0133], ["N", 0.5014, 0.3399, 0.0122], ["N", 0.669, 0.6726, 0.0161], ["N", 0.8317, 0.0044, 0.0156], ["N", 0.6687, 0.1697, 0.0166], ["N", 0.8363, 0.503, 0.0166], ["N", 0.9993, 0.8372, 0.0141], ["N", 0.0024, 0.3358, 0.0124], ["Ga", 0.1666, 0.6666, 0.0599], ["Ga", 0.3336, 0.0003, 0.0605], ["Ga", 0.1671, 0.1675, 0.0597], ["Ga", 0.3332, 0.5005, 0.0599], ["Ga", 0.4999, 0.833, 0.0594], ["Ga", 0.5002, 0.3345, 0.0591], ["Ga", 0.6667, 0.6674, 0.0605], ["Ga", 0.8328, 0.0006, 0.06], ["Ga", 0.6676, 0.167, 0.0607], ["Ga", 0.8343, 0.5004, 0.0607], ["Ga", 0.9998, 0.8339, 0.0598], ["Ga", 0.0003, 0.3335, 0.0588], ["N", 0.0, 0.5, 0.0749], ["N", 0.1667, 0.8333, 0.0749], ["N", 0.0, 0.0, 0.0749], ["N", 0.1667, 0.3333, 0.0749], ["N", 0.3333, 0.6667, 0.0749], ["N", 0.3333, 0.1667, 0.0749], ["N", 0.5, 0.5, 0.0749], ["N", 0.6667, 0.8333, 0.0749], ["N", 0.5, 0.0, 0.0749], ["N", 0.6667, 0.3333, 0.0749], ["N", 0.8333, 0.6667, 0.0749], ["N", 0.8333, 0.1667, 0.0749], ["Ga", 0.0, 0.5, 0.1201], ["Ga", 0.1667, 0.8333, 0.1201], ["Ga", 0.0, 0.0, 0.1201], ["Ga", 0.1667, 0.3333, 0.1201], ["Ga", 0.3333, 0.6667, 0.1201], ["Ga", 0.3333, 0.1667, 0.1201], ["Ga", 0.5, 0.5, 0.1201], ["Ga", 0.6667, 0.8333, 0.1201], ["Ga", 0.5, 0.0, 0.1201], ["Ga", 0.6667, 0.3333, 0.1201], ["Ga", 0.8333, 0.6667, 0.1201], ["Ga", 0.8333, 0.1667, 0.1201], ["N", 0.1667, 0.6667, 0.1349], ["N", 0.3333, 1.0, 0.1349], ["N", 0.1667, 0.1667, 0.1349], ["N", 0.3333, 0.5, 0.1349], ["N", 0.5, 0.8333, 0.1349], ["N", 0.5, 0.3333, 0.1349], ["N", 0.6667, 0.6667, 0.1349], ["N", 0.8333, 1.0, 0.1349], ["N", 0.6667, 0.1667, 0.1349], ["N", 0.8333, 0.5, 0.1349], ["N", 0.0, 0.8333, 0.1349], ["N", 1.0, 0.3333, 0.1349], ["Ga", 0.1667, 0.6667, 0.1802], ["Ga", 0.3333, 1.0, 0.1802], ["Ga", 0.1667, 0.1667, 0.1802], ["Ga", 0.3333, 0.5, 0.1802], ["Ga", 0.5, 0.8333, 0.1802], ["Ga", 0.5, 0.3333, 0.1802], ["Ga", 0.6667, 0.6667, 0.1802], ["Ga", 0.8333, 1.0, 0.1802], ["Ga", 0.6667, 0.1667, 0.1802], ["Ga", 0.8333, 0.5, 0.1802], ["Ga", 0.0, 0.8333, 0.1802], ["Ga", 1.0, 0.3333, 0.1802], ["N", 0.0, 0.5, 0.195], ["N", 0.1667, 0.8333, 0.195], ["N", 0.0, 0.0, 0.195], ["N", 0.1667, 0.3333, 0.195], ["N", 0.3333, 0.6667, 0.195], ["N", 0.3333, 0.1667, 0.195], ["N", 0.5, 0.5, 0.195], ["N", 0.6667, 0.8333, 0.195], ["N", 0.5, 0.0, 0.195], ["N", 0.6667, 0.3333, 0.195], ["N", 0.8333, 0.6667, 0.195], ["N", 0.8333, 0.1667, 0.195], ["Ga", 0.0, 0.5, 0.2402], ["Ga", 0.1667, 0.8333, 0.2402], ["Ga", 0.0, 0.0, 0.2402], ["Ga", 0.1667, 0.3333, 0.2402], ["Ga", 0.3333, 0.6667, 0.2402], ["Ga", 0.3333, 0.1667, 0.2402], ["Ga", 0.5, 0.5, 0.2402], ["Ga", 0.6667, 0.8333, 0.2402], ["Ga", 0.5, 0.0, 0.2402], ["Ga", 0.6667, 0.3333, 0.2402], ["Ga", 0.8333, 0.6667, 0.2402], ["Ga", 0.8333, 0.1667, 0.2402], ["N", 0.1667, 0.6667, 0.255], ["N", 0.3333, 1.0, 0.255], ["N", 0.1667, 0.1667, 0.255], ["N", 0.3333, 0.5, 0.255], ["N", 0.5, 0.8333, 0.255], ["N", 0.5, 0.3333, 0.255], ["N", 0.6667, 0.6667, 0.255], ["N", 0.8333, 1.0, 0.255], ["N", 0.6667, 0.1667, 0.255], ["N", 0.8333, 0.5, 0.255], ["N", 0.0, 0.8333, 0.255], ["N", 1.0, 0.3333, 0.255], ["H", 0.3333, 1.0, 0.2786], ["H", 0.1667, 0.1667, 0.2786], ["H", 0.3333, 0.5, 0.2786], ["H", 0.5, 0.8333, 0.2786], ["H", 0.6667, 0.6667, 0.2786], ["H", 0.6667, 0.1667, 0.2786], ["H", 0.8333, 0.5, 0.2786], ["H", 0.0, 0.8333, 0.2786], ["H", 1.0, 0.3333, 0.2786], ["Ti", 0.7809, 0.7418, 0.7665], ["O", 0.7492, 0.8636, 0.7447], ["O", 0.2098, 0.747, 0.74], ["Ti", 0.3379, 0.5118, 0.9349], ["O", 0.1755, 0.837, 0.958], ["O", 0.6713, 0.3542, 0.692], ["Ti", 0.6436, 0.1665, 0.9337], ["Ti", 0.3454, 0.1468, 0.7753], ["O", 0.2616, 0.2367, 0.7454], ["Ti", 0.003, 0.845, 0.7061], ["O", 0.7011, 0.8528, 0.9573], ["O", 0.1995, 0.3054, 0.8573], ["O", 0.3158, 0.1227, 0.9585], ["O", 0.0942, 0.9479, 0.9046], ["O", 0.3526, 0.5552, 0.7301], ["O", 0.3718, 0.0387, 0.7406], ["O", 0.8473, 0.3262, 0.7986], ["O", 0.4706, 0.4872, 0.9074], ["O", 0.7962, 0.4332, 0.7476], ["O", 0.0213, 0.0329, 0.8477], ["Ti", 0.8497, 0.0227, 0.9349], ["O", 0.1535, 0.8604, 0.6884], ["O", 0.4878, 0.4979, 0.6906], ["O", 0.2969, 0.8306, 0.9086], ["O", 0.631, 0.7847, 0.6879], ["Ti", 0.5879, 0.4409, 0.8873], ["Ti", 0.3441, 0.3869, 0.7165], ["Ti", 0.4533, 0.1174, 0.8457], ["O", 0.1277, 0.3475, 0.7935], ["Ti", 0.2871, 0.0329, 0.9238], ["O", 0.2643, 0.0121, 0.8489], ["Ti", 0.5569, 0.5245, 0.8161], ["O", 0.5213, 0.0488, 0.9603], ["O", 0.0494, 0.628, 0.7909], ["Nb", 0.6861, 0.3201, 0.7802], ["O", 0.5066, 0.5893, 0.9602], ["Nb", 0.4848, 0.9046, 0.8911], ["O", 0.4963, 0.1627, 0.8018], ["Nb", 0.1232, 0.1426, 0.8839], ["O", 0.4123, 0.3528, 0.7955], ["O", 0.6782, 0.1514, 0.748], ["Nb", 0.0873, 0.9305, 0.8257], ["O", 0.3757, 0.2122, 0.6911], ["Ti", 0.8233, 0.5125, 0.9353], ["O", 0.2907, 0.1877, 0.9036], ["Ti", 0.1611, 0.694, 0.9357], ["Ti", 0.089, 0.7748, 0.7691], ["O", 0.3808, 0.5163, 0.8285], ["O", 0.6827, 0.4609, 0.8004], ["O", 0.2208, 0.9292, 0.7909], ["O", 0.954, 0.8235, 0.7924], ["Ti", 0.5008, 0.1913, 0.7135], ["Ti", 0.1777, 0.573, 0.7191], ["O", 0.4668, 0.083, 0.9049], ["Ti", 0.8182, 0.5253, 0.7119], ["O", 0.5284, 0.7568, 0.9076], ["O", 0.9942, 0.6585, 0.9111], ["Nb", 0.2717, 0.5546, 0.8583], ["Ti", 0.9352, 0.7787, 0.8942], ["O", 0.9799, 0.0316, 0.9595], ["O", 0.3364, 0.7491, 0.6909], ["O", 0.2891, 0.6456, 0.9563], ["O", 0.9264, 0.7051, 0.74], ["O", 0.4913, 0.0341, 0.691], ["O", 0.3795, 0.7437, 0.8595], ["O", 0.1178, 0.5137, 0.835], ["O", 0.2291, 0.5203, 0.9011], ["O", 0.7471, 0.6127, 0.9054], ["O", 0.1662, 0.4996, 0.6787], ["O", 0.9809, 0.7793, 0.8538], ["O", 0.7194, 0.3366, 0.9606], ["O", 0.8056, 0.1503, 0.9558], ["O", 0.6515, 0.6067, 0.7385], ["O", 0.6936, 0.3645, 0.9075], ["O", 0.1795, 0.2878, 0.6956], ["O", 0.6681, 0.0331, 0.9089], ["O", 0.0802, 0.968, 0.7399], ["Ti", 0.0341, 0.449, 0.7937], ["O", 0.5105, 0.2891, 0.8592], ["O", 0.974, 0.5368, 0.6957], ["Ti", 0.0821, 0.1246, 0.726], ["O", 0.5322, 0.009, 0.8537], ["O", 0.9964, 0.5342, 0.9567], ["O", 0.6516, 0.6923, 0.7963], ["Nb", 0.7391, 0.0424, 0.7305], ["Ti", 0.6458, 0.7099, 0.9263], ["O", 0.7747, 0.1004, 0.6902], ["O", 0.5326, 0.8685, 0.7351], ["O", 0.8176, 0.8597, 0.9075], ["Ti", 0.244, 0.3135, 0.8143], ["O", 0.6303, 0.5582, 0.8533], ["O", 0.9346, 0.1312, 0.7421], ["O", 0.1942, 0.129, 0.8016], ["O", 0.9902, 0.1538, 0.9059], ["O", 0.7869, 0.621, 0.9607], ["Ti", 0.3818, 0.8833, 0.7204], ["O", 0.9938, 0.0015, 0.6896], ["Ti", 0.5627, 0.6986, 0.7225], ["O", 0.0757, 0.4666, 0.7494], ["O", 0.2263, 0.3652, 0.9569], ["O", 0.5216, 0.2884, 0.7498], ["O", 0.8412, 0.6867, 0.687]]}, "structure_after_r2scan": {"lattice_angstrom": [[9.567, 5.524, 0.0], [-9.567, 5.524, 0.0], [0.0, 0.0, 43.243]], "sites_fractional": [["Ga", 0.0046, 0.4983, 0.6526], ["Ga", 0.1665, 0.8333, 0.6464], ["Ga", 0.0009, 0.0025, 0.6467], ["Ga", 0.1636, 0.3418, 0.6524], ["Ga", 0.3249, 0.6626, 0.6504], ["Ga", 0.3351, 0.1712, 0.648], ["Ga", 0.5015, 0.5017, 0.6471], ["Ga", 0.6645, 0.8291, 0.6482], ["Ga", 0.4983, 0.9987, 0.648], ["Ga", 0.6679, 0.3351, 0.6486], ["Ga", 0.8339, 0.666, 0.6453], ["Ga", 0.8252, 0.1571, 0.6495], ["N", 0.1629, 0.6658, 0.6336], ["N", 0.3333, 0.003, 0.6339], ["N", 0.1682, 0.1724, 0.6349], ["N", 0.3336, 0.5006, 0.6342], ["N", 0.4984, 0.8323, 0.6345], ["N", 0.5022, 0.3352, 0.6334], ["N", 0.6667, 0.666, 0.6327], ["N", 0.8309, 0.9957, 0.6337], ["N", 0.6645, 0.1662, 0.6344], ["N", 0.835, 0.498, 0.6338], ["N", 0.0008, 0.836, 0.6325], ["N", 0.9906, 0.3248, 0.6356], ["Ga", 0.1658, 0.6655, 0.589], ["Ga", 0.3336, 0.0007, 0.5886], ["Ga", 0.1673, 0.1686, 0.5893], ["Ga", 0.3326, 0.4999, 0.5892], ["Ga", 0.4994, 0.8327, 0.5892], ["Ga", 0.5008, 0.3339, 0.5885], ["Ga", 0.6663, 0.6666, 0.5881], ["Ga", 0.8327, 0.9996, 0.5886], ["Ga", 0.6669, 0.167, 0.589], ["Ga", 0.8342, 0.4991, 0.589], ["Ga", 0.0003, 0.8339, 0.5879], ["Ga", 0.9989, 0.3324, 0.59], ["N", 0.0, 0.5, 0.574], ["N", 0.1667, 0.8333, 0.574], ["N", 0.0, 0.0, 0.574], ["N", 0.1667, 0.3333, 0.574], ["N", 0.3333, 0.6667, 0.574], ["N", 0.3333, 0.1667, 0.574], ["N", 0.5, 0.5, 0.574], ["N", 0.6667, 0.8333, 0.574], ["N", 0.5, 0.0, 0.574], ["N", 0.6667, 0.3333, 0.574], ["N", 0.8333, 0.6667, 0.574], ["N", 0.8333, 0.1667, 0.574], ["Ga", 0.0, 0.5, 0.5287], ["Ga", 0.1667, 0.8333, 0.5287], ["Ga", 0.0, 0.0, 0.5287], ["Ga", 0.1667, 0.3333, 0.5287], ["Ga", 0.3333, 0.6667, 0.5287], ["Ga", 0.3333, 0.1667, 0.5287], ["Ga", 0.5, 0.5, 0.5287], ["Ga", 0.6667, 0.8333, 0.5287], ["Ga", 0.5, 0.0, 0.5287], ["Ga", 0.6667, 0.3333, 0.5287], ["Ga", 0.8333, 0.6667, 0.5287], ["Ga", 0.8333, 0.1667, 0.5287], ["N", 0.1667, 0.6667, 0.5139], ["N", 0.3333, 1.0, 0.5139], ["N", 0.1667, 0.1667, 0.5139], ["N", 0.3333, 0.5, 0.5139], ["N", 0.5, 0.8333, 0.5139], ["N", 0.5, 0.3333, 0.5139], ["N", 0.6667, 0.6667, 0.5139], ["N", 0.8333, 1.0, 0.5139], ["N", 0.6667, 0.1667, 0.5139], ["N", 0.8333, 0.5, 0.5139], ["N", 0.0, 0.8333, 0.5139], ["N", 1.0, 0.3333, 0.5139], ["Ga", 0.1667, 0.6667, 0.4687], ["Ga", 0.3333, 1.0, 0.4687], ["Ga", 0.1667, 0.1667, 0.4687], ["Ga", 0.3333, 0.5, 0.4687], ["Ga", 0.5, 0.8333, 0.4687], ["Ga", 0.5, 0.3333, 0.4687], ["Ga", 0.6667, 0.6667, 0.4687], ["Ga", 0.8333, 1.0, 0.4687], ["Ga", 0.6667, 0.1667, 0.4687], ["Ga", 0.8333, 0.5, 0.4687], ["Ga", 0.0, 0.8333, 0.4687], ["Ga", 1.0, 0.3333, 0.4687], ["N", 0.0, 0.5, 0.4539], ["N", 0.1667, 0.8333, 0.4539], ["N", 0.0, 0.0, 0.4539], ["N", 0.1667, 0.3333, 0.4539], ["N", 0.3333, 0.6667, 0.4539], ["N", 0.3333, 0.1667, 0.4539], ["N", 0.5, 0.5, 0.4539], ["N", 0.6667, 0.8333, 0.4539], ["N", 0.5, 0.0, 0.4539], ["N", 0.6667, 0.3333, 0.4539], ["N", 0.8333, 0.6667, 0.4539], ["N", 0.8333, 0.1667, 0.4539], ["Ga", 0.0, 0.5, 0.4086], ["Ga", 0.1667, 0.8333, 0.4086], ["Ga", 0.0, 0.0, 0.4086], ["Ga", 0.1667, 0.3333, 0.4086], ["Ga", 0.3333, 0.6667, 0.4086], ["Ga", 0.3333, 0.1667, 0.4086], ["Ga", 0.5, 0.5, 0.4086], ["Ga", 0.6667, 0.8333, 0.4086], ["Ga", 0.5, 0.0, 0.4086], ["Ga", 0.6667, 0.3333, 0.4086], ["Ga", 0.8333, 0.6667, 0.4086], ["Ga", 0.8333, 0.1667, 0.4086], ["N", 0.1667, 0.6667, 0.3938], ["N", 0.3333, 1.0, 0.3938], ["N", 0.1667, 0.1667, 0.3938], ["N", 0.3333, 0.5, 0.3938], ["N", 0.5, 0.8333, 0.3938], ["N", 0.5, 0.3333, 0.3938], ["N", 0.6667, 0.6667, 0.3938], ["N", 0.8333, 1.0, 0.3938], ["N", 0.6667, 0.1667, 0.3938], ["N", 0.8333, 0.5, 0.3938], ["N", 0.0, 0.8333, 0.3938], ["N", 1.0, 0.3333, 0.3938], ["H", 0.3333, 1.0, 0.3702], ["H", 0.1667, 0.1667, 0.3702], ["H", 0.3333, 0.5, 0.3702], ["H", 0.5, 0.8333, 0.3702], ["H", 0.6667, 0.6667, 0.3702], ["H", 0.6667, 0.1667, 0.3702], ["H", 0.8333, 0.5, 0.3702], ["H", 0.0, 0.8333, 0.3702], ["H", 1.0, 0.3333, 0.3702], ["Ga", 0.0004, 0.5002, 0.0001], ["Ga", 0.1698, 0.8352, 0.0014], ["Ga", 0.9988, 0.0035, 0.0001], ["Ga", 0.1731, 0.3336, 0.999], ["Ga", 0.3311, 0.662, 0.9991], ["Ga", 0.3331, 0.1651, 0.0001], ["Ga", 0.5033, 0.5073, 0.0012], ["Ga", 0.6695, 0.8321, 1.0], ["Ga", 0.5014, 0.0037, 0.001], ["Ga", 0.6719, 0.3335, 0.0014], ["Ga", 0.8305, 0.6626, 0.0013], ["Ga", 0.8305, 0.1648, 0.9987], ["N", 0.1677, 0.6665, 0.0151], ["N", 0.3347, 0.0005, 0.0159], ["N", 0.168, 0.1668, 0.0149], ["N", 0.3337, 0.5006, 0.0159], ["N", 0.4993, 0.8321, 0.0126], ["N", 0.5022, 0.3358, 0.0131], ["N", 0.6699, 0.6693, 0.0166], ["N", 0.8319, 0.0012, 0.0155], ["N", 0.6687, 0.1665, 0.0163], ["N", 0.8366, 0.5005, 0.0164], ["N", 0.9999, 0.8344, 0.0133], ["N", 0.0023, 0.3319, 0.0124], ["Ga", 0.167, 0.6663, 0.06], ["Ga", 0.3338, 0.0003, 0.0605], ["Ga", 0.1668, 0.167, 0.0599], ["Ga", 0.333, 0.5001, 0.0603], ["Ga", 0.4998, 0.8328, 0.0591], ["Ga", 0.5003, 0.3338, 0.0594], ["Ga", 0.6672, 0.6674, 0.0608], ["Ga", 0.8329, 0.0004, 0.06], ["Ga", 0.6675, 0.1666, 0.0605], ["Ga", 0.8341, 0.5002, 0.0606], ["Ga", 0.9997, 0.8337, 0.0595], ["Ga", 0.0002, 0.3327, 0.0589], ["N", 0.0, 0.5, 0.0749], ["N", 0.1667, 0.8333, 0.0749], ["N", 0.0, 0.0, 0.0749], ["N", 0.1667, 0.3333, 0.0749], ["N", 0.3333, 0.6667, 0.0749], ["N", 0.3333, 0.1667, 0.0749], ["N", 0.5, 0.5, 0.0749], ["N", 0.6667, 0.8333, 0.0749], ["N", 0.5, 0.0, 0.0749], ["N", 0.6667, 0.3333, 0.0749], ["N", 0.8333, 0.6667, 0.0749], ["N", 0.8333, 0.1667, 0.0749], ["Ga", 0.0, 0.5, 0.1201], ["Ga", 0.1667, 0.8333, 0.1201], ["Ga", 0.0, 0.0, 0.1201], ["Ga", 0.1667, 0.3333, 0.1201], ["Ga", 0.3333, 0.6667, 0.1201], ["Ga", 0.3333, 0.1667, 0.1201], ["Ga", 0.5, 0.5, 0.1201], ["Ga", 0.6667, 0.8333, 0.1201], ["Ga", 0.5, 0.0, 0.1201], ["Ga", 0.6667, 0.3333, 0.1201], ["Ga", 0.8333, 0.6667, 0.1201], ["Ga", 0.8333, 0.1667, 0.1201], ["N", 0.1667, 0.6667, 0.1349], ["N", 0.3333, 1.0, 0.1349], ["N", 0.1667, 0.1667, 0.1349], ["N", 0.3333, 0.5, 0.1349], ["N", 0.5, 0.8333, 0.1349], ["N", 0.5, 0.3333, 0.1349], ["N", 0.6667, 0.6667, 0.1349], ["N", 0.8333, 1.0, 0.1349], ["N", 0.6667, 0.1667, 0.1349], ["N", 0.8333, 0.5, 0.1349], ["N", 0.0, 0.8333, 0.1349], ["N", 1.0, 0.3333, 0.1349], ["Ga", 0.1667, 0.6667, 0.1802], ["Ga", 0.3333, 1.0, 0.1802], ["Ga", 0.1667, 0.1667, 0.1802], ["Ga", 0.3333, 0.5, 0.1802], ["Ga", 0.5, 0.8333, 0.1802], ["Ga", 0.5, 0.3333, 0.1802], ["Ga", 0.6667, 0.6667, 0.1802], ["Ga", 0.8333, 1.0, 0.1802], ["Ga", 0.6667, 0.1667, 0.1802], ["Ga", 0.8333, 0.5, 0.1802], ["Ga", 0.0, 0.8333, 0.1802], ["Ga", 1.0, 0.3333, 0.1802], ["N", 0.0, 0.5, 0.195], ["N", 0.1667, 0.8333, 0.195], ["N", 0.0, 0.0, 0.195], ["N", 0.1667, 0.3333, 0.195], ["N", 0.3333, 0.6667, 0.195], ["N", 0.3333, 0.1667, 0.195], ["N", 0.5, 0.5, 0.195], ["N", 0.6667, 0.8333, 0.195], ["N", 0.5, 0.0, 0.195], ["N", 0.6667, 0.3333, 0.195], ["N", 0.8333, 0.6667, 0.195], ["N", 0.8333, 0.1667, 0.195], ["Ga", 0.0, 0.5, 0.2402], ["Ga", 0.1667, 0.8333, 0.2402], ["Ga", 0.0, 0.0, 0.2402], ["Ga", 0.1667, 0.3333, 0.2402], ["Ga", 0.3333, 0.6667, 0.2402], ["Ga", 0.3333, 0.1667, 0.2402], ["Ga", 0.5, 0.5, 0.2402], ["Ga", 0.6667, 0.8333, 0.2402], ["Ga", 0.5, 0.0, 0.2402], ["Ga", 0.6667, 0.3333, 0.2402], ["Ga", 0.8333, 0.6667, 0.2402], ["Ga", 0.8333, 0.1667, 0.2402], ["N", 0.1667, 0.6667, 0.255], ["N", 0.3333, 1.0, 0.255], ["N", 0.1667, 0.1667, 0.255], ["N", 0.3333, 0.5, 0.255], ["N", 0.5, 0.8333, 0.255], ["N", 0.5, 0.3333, 0.255], ["N", 0.6667, 0.6667, 0.255], ["N", 0.8333, 1.0, 0.255], ["N", 0.6667, 0.1667, 0.255], ["N", 0.8333, 0.5, 0.255], ["N", 0.0, 0.8333, 0.255], ["N", 1.0, 0.3333, 0.255], ["H", 0.3333, 1.0, 0.2786], ["H", 0.1667, 0.1667, 0.2786], ["H", 0.3333, 0.5, 0.2786], ["H", 0.5, 0.8333, 0.2786], ["H", 0.6667, 0.6667, 0.2786], ["H", 0.6667, 0.1667, 0.2786], ["H", 0.8333, 0.5, 0.2786], ["H", 0.0, 0.8333, 0.2786], ["H", 1.0, 0.3333, 0.2786], ["Ti", 0.7856, 0.7104, 0.7665], ["O", 0.7438, 0.8315, 0.7483], ["O", 0.2199, 0.7231, 0.741], ["Ti", 0.3491, 0.4954, 0.9349], ["O", 0.1912, 0.8299, 0.9587], ["O", 0.6591, 0.3368, 0.6927], ["Ti", 0.6466, 0.1544, 0.9332], ["Ti", 0.369, 0.1176, 0.7792], ["O", 0.2669, 0.2274, 0.7444], ["Ti", 0.0075, 0.8266, 0.7066], ["O", 0.7062, 0.8367, 0.9581], ["O", 0.1775, 0.275, 0.8522], ["O", 0.3155, 0.132, 0.9587], ["O", 0.102, 0.948, 0.9044], ["O", 0.3614, 0.5353, 0.7313], ["O", 0.3721, 0.0147, 0.7407], ["O", 0.8666, 0.2875, 0.7968], ["O", 0.5022, 0.4683, 0.9117], ["O", 0.7996, 0.4086, 0.7489], ["O", 0.0127, 0.9974, 0.8471], ["Ti", 0.8398, 0.0018, 0.9348], ["O", 0.1573, 0.8381, 0.6892], ["O", 0.4953, 0.5067, 0.69], ["O", 0.3181, 0.8011, 0.9076], ["O", 0.6602, 0.8026, 0.6908], ["Ti", 0.6074, 0.4249, 0.8866], ["Ti", 0.3407, 0.361, 0.7147], ["Ti", 0.4544, 0.0986, 0.8557], ["O", 0.1496, 0.3276, 0.7891], ["Ti", 0.2909, 0.0672, 0.9213], ["O", 0.2706, 0.0018, 0.8515], ["Ti", 0.5735, 0.4683, 0.8196], ["O", 0.5174, 0.0506, 0.9596], ["O", 0.0437, 0.5926, 0.7903], ["Nb", 0.7021, 0.2791, 0.7797], ["O", 0.5106, 0.5747, 0.9617], ["Nb", 0.4885, 0.8499, 0.8898], ["O", 0.5019, 0.1226, 0.8037], ["Nb", 0.0979, 0.1219, 0.8808], ["O", 0.4219, 0.309, 0.7954], ["O", 0.6863, 0.113, 0.7504], ["Nb", 0.0943, 0.9036, 0.8246], ["O", 0.3738, 0.206, 0.6914], ["Ti", 0.8322, 0.5005, 0.9356], ["O", 0.2726, 0.2033, 0.9024], ["Ti", 0.1722, 0.6885, 0.9367], ["Ti", 0.0935, 0.7418, 0.7694], ["O", 0.3959, 0.4699, 0.8297], ["O", 0.6953, 0.4034, 0.8062], ["O", 0.2238, 0.8889, 0.794], ["O", 0.9582, 0.7953, 0.7931], ["Ti", 0.4954, 0.172, 0.7132], ["Ti", 0.2013, 0.5551, 0.7197], ["O", 0.4613, 0.1046, 0.9025], ["Ti", 0.8087, 0.5056, 0.7134], ["O", 0.5369, 0.7193, 0.9095], ["O", 0.0125, 0.6567, 0.912], ["Nb", 0.2836, 0.5157, 0.8553], ["Ti", 0.9495, 0.7686, 0.8942], ["O", 0.9805, 0.0319, 0.9589], ["O", 0.3488, 0.731, 0.6911], ["O", 0.2914, 0.6278, 0.9561], ["O", 0.9328, 0.6837, 0.7404], ["O", 0.4926, 0.0201, 0.6912], ["O", 0.4089, 0.7061, 0.857], ["O", 0.1369, 0.4933, 0.8319], ["O", 0.2499, 0.4856, 0.8984], ["O", 0.7685, 0.5971, 0.9055], ["O", 0.1605, 0.4879, 0.6799], ["O", 0.0011, 0.7595, 0.8549], ["O", 0.717, 0.3329, 0.9605], ["O", 0.7992, 0.1384, 0.9558], ["O", 0.6629, 0.5811, 0.7354], ["O", 0.7196, 0.3517, 0.9059], ["O", 0.1761, 0.2754, 0.6953], ["O", 0.6522, 0.0028, 0.9112], ["O", 0.0831, 0.9487, 0.7406], ["Ti", 0.0474, 0.4204, 0.7911], ["O", 0.515, 0.2897, 0.8555], ["O", 0.9473, 0.5077, 0.6935], ["Ti", 0.0856, 0.1048, 0.7267], ["O", 0.5267, 0.9816, 0.8572], ["O", 0.0008, 0.5267, 0.9575], ["O", 0.6572, 0.6269, 0.7955], ["Nb", 0.74, 0.0076, 0.7286], ["Ti", 0.6622, 0.6777, 0.9289], ["O", 0.7836, 0.0975, 0.6908], ["O", 0.5308, 0.843, 0.7357], ["O", 0.8244, 0.8381, 0.9096], ["Ti", 0.2521, 0.2808, 0.8113], ["O", 0.6535, 0.5521, 0.8551], ["O", 0.9323, 0.0975, 0.7424], ["O", 0.196, 0.0943, 0.8013], ["O", 0.9604, 0.1277, 0.9019], ["O", 0.7882, 0.6161, 0.9599], ["Ti", 0.388, 0.8639, 0.7209], ["O", 0.0038, 0.9872, 0.69], ["Ti", 0.5697, 0.6712, 0.7201], ["O", 0.0817, 0.4433, 0.7475], ["O", 0.2316, 0.3561, 0.9579], ["O", 0.5337, 0.2552, 0.7515], ["O", 0.8437, 0.6776, 0.6878]]}, "definitions": "The barrier for holes is the channel's valence edge less the insulator's, and that for electrons is the insulator's conduction edge less the channel's. By our own rule, the glass's valence edge passes over one filled level for every 20 anions, which in oxides usually puts it 0.2 to 0.7 eV under the highest, and with nitrogen can put it further. Its conduction edge passes over up to as many empty levels that are spread over fewer than ten atoms.", "run_times": ["r²SCAN and HSE06 on the channel's crystal (4 atoms): 11 s on 16 vCPUs (Intel Xeon).", "melt, quench and vibrations of the glass with PET-MAD, 6 runs (93 atoms): 1,350 to 1,424 s each on 4 vCPUs (AMD EPYC).", "r²SCAN relaxation of the glass in the DFT code, 6 runs (93 atoms): 85 to 488 s each on 16 vCPUs (AMD EPYC, Intel Xeon).", "levels of the glass in the DFT code, once with HSE06 and twice with dielectric-dependent PBE0, 6 runs (93 atoms): 209 to 400 s each on 16 vCPUs (AMD EPYC, Intel Xeon).", "melt and quench of the insulator on the channel with PET-MAD, 10 runs (270 atoms): 705 to 1,493 s each on 16 vCPUs (AMD EPYC, Intel Xeon).", "r²SCAN relaxation of the stack in the DFT code, 10 runs (360 atoms): 375 to 621 s each on 16 vCPUs (AMD EPYC, Intel Xeon)."]}